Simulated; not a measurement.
{"formula": "BAs", "crystal": "BAs", "space_group": "F-43m", "property": "how much a point defect lowers the lattice thermal conductivity", "of": {"defect": "H between the atoms", "charge": 1, "unpaired_electrons": 0, "masses_amu": {"H": 1.0}, "1e20_per_cm3_as_percent_of_the_atoms": 0.14}, "method": {"programs": "VASP 6.6.1, with our own scripts for the relaxations and force constants", "steps": ["The defect's spin and starting structure were taken from a separate search of ours in VASP, among several structures. By that search's energies in r²SCAN, set against HSE06's band edges, this is its stable charge for Fermi levels from 0 to 0.67 eV above the valence-band top, in a gap of 1.83 eV.", "The aim was to relax it in r²SCAN in supercells of 64 and 216 sites, and in HSE06 and PBEsol in 64, in a uniform background charge, and to take its force constants from moving the nearby atoms by ±0.02 Å, for its scattering of phonons. The runs have a cutoff of 420 eV and one k-point, away from Γ, but for r²SCAN's relaxation in the small supercell, which has 4 symmetric ones."], "sites_in_the_supercells": {"small": 64, "large": 216}}, "no_result": "Its force constants in r²SCAN, in the small supercell, leave one distortion unstable, but relaxing along that gained under 1 meV. So either its well is too flat for these force constants to resolve, or the single k-point has softened it, and no harmonic scattering rates can be given.", "structure": {"host": {"cell_in_Å": {"r²SCAN": {"a": 4.787}, "HSE06": {"a": 4.768}, "PBEsol": {"a": 4.778}}, "sites_in_r²SCAN": [["B", "4a", 0.0, 0.0, 0.0], ["As", "4c", 0.25, 0.25, 0.25]], "starting_structure": "a measured one from the Crystallography Open Database"}}, "notes": ["VASP prints its BRMIX warning once in a charged cell's first, rough run, since that starts from neutral atoms' density. That one is harmless."], "run_times": ["r²SCAN relaxation in VASP, 2 runs (65 atoms): 185 to 364 s each on 32 vCPUs (AMD EPYC).", "r²SCAN relaxation in VASP, 2 runs (65 atoms): 50 to 63 s each on 16 vCPUs (AMD EPYC, Intel Xeon).", "r²SCAN force constants in VASP (65 atoms): 1,350 s on 16 vCPUs (Intel Xeon).", "the change in the force constants, and the supercell's stability: 2 s on 4 vCPUs (AMD EPYC)."]}